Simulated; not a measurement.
{"formula": "LaMgNiFeO6", "space_group": "Pc", "property": "orbital make-up of the electronic states", "method": {"name": "r²SCAN+U (U = 2.4 eV on Ni and 2.5 eV on Fe), with Löwdin's projections of the states", "program": "our DFT code", "known_error": "In our tests on eleven compounds of Cr to Ni, VASP's U, which acts on other orbitals than our DFT code's, gave the d states 1 to 9 points more of the valence edge, in one made the lowest empty state another band's, and moved the d states' centre up by up to 0.4 eV and the anion's p down by up to 0.6 in the five where those were compared, while another choice of orbitals often changes a share by 10 to 60% of itself."}, "notes": ["Our DFT code projects the states on free atoms' orbitals, made orthogonal by Löwdin's method, and our own script averages over energy, so counts and shares are approximate.", "A shell's centre is the mean energy of the middle 80% of its filled states, over all its element's atoms, and its marks are the means around their 10% and 90% points. Its count includes its share of the bonds, so a formally empty shell has one too.", "What a shell has below the lowest energy that is counted, as in the 2s bands of N, O and F, is left out, so its count can be short.", "Energies are from the Fermi level, and states are counted down to −12 eV. A shell may have gaps between its marks, so its centre is a mean and needn't be a level. Weight in a distant band can pull a mark far out, and the centre too.", "The U lowers the filled states of the shell that it acts on and raises the empty ones, so these figures depend on its size.", "Densities of states are of both spins, and are converged to about 5%, except beside narrow peaks and in dips. Those at the Fermi level are averaged over about 0.1 eV, so beside a steep edge they take in its tail.", "The rest of the states lies in shells that aren't named, such as most elements' outer s, or in no orbital, as between the atoms. Most metals' empty p shells aren't projected on, so their neighbours' counts and shares take in part of that weight.", "The d shell of La is wide enough to take in part of the neighbours' states, so its weight in the filled states and at the Fermi level can be too high.", "The f shell of La is empty in the free atom, so its count is mixed in from other states, and its weight in the filled states and at the Fermi level depends much on the projection.", "The remaining notes are on the crystal's structure and ground state.", "r²SCAN+U can choose the wrong magnetic order, or give one to a crystal that really has none."], "caution": "The crystal's structure or ground state is in some doubt; see the notes after the results.", "values": {"filled_shells": {"La 5d": {"electrons_per_atom": 1.2, "centre_eV": -3.55, "lower_mark_eV": -5.8, "upper_mark_eV": -1.5}, "La 4f": {"electrons_per_atom": 0.2, "centre_eV": -2.44, "lower_mark_eV": -5.1, "upper_mark_eV": -1.1}, "Ni 3d": {"electrons_per_atom": 8.1, "centre_eV": -3.55, "lower_mark_eV": -5.7, "upper_mark_eV": -1.3}, "Fe 3d": {"electrons_per_atom": 5.6, "centre_eV": -6.17, "lower_mark_eV": -7.4, "upper_mark_eV": -2.7}, "O 2p": {"electrons_per_atom": 5.0, "centre_eV": -2.97, "lower_mark_eV": -5.8, "upper_mark_eV": -1.1}}, "states_at_the_fermi_level_per_eV_per_atom": 0.016, "mean_states_per_eV_per_atom_in_ranges_from_the_fermi_level": {"−1.5 to 0 eV": 0.54, "−0.3 to 0 eV": 0.039, "0 to 0.3 eV": 0.067, "0 to 1.5 eV": 0.15}, "shares_at_the_fermi_level_percent": {"O 2p": 68, "Fe 3d": 17, "Ni 3d": 8, "La 5d": 1, "the rest": 6}, "states_at_the_fermi_level_per_eV_per_atom_of_its_element": {"La 5d": 0.001, "La 4f": 0.001, "Ni 3d": 0.013, "Fe 3d": 0.028, "O 2p": 0.018}}, "structure": {"cell": {"a": 5.261, "b": 5.4, "c": 9.186, "beta": 125.25}, "sites": [["La", "2a", 0, 0.2201, 0], ["Mg", "2a", 0.4639, 0.3076, 0.4985], ["Ni", "2a", 0.2415, 0.2462, 0.7486], ["Fe", "2a", 0.7465, 0.253, 0.2524], ["O", "2a", 0.0296, 0.4931, 0.805], ["O", "2a", 0.0966, 0.0554, 0.3065], ["O", "2a", 0.4395, 0.486, 0.2031], ["O", "2a", 0.5017, 0.0394, 0.6934], ["O", "2a", 0.5702, 0.2942, 0.0081], ["O", "2a", 0.8584, 0.2344, 0.4918]], "relaxed_in": "r²SCAN+U (U = 2.4 eV on Ni and 2.5 eV on Fe)", "starting_structure": "a calculated one from the Alexandria database"}, "ground_state": {"method": "r²SCAN+U", "program": "our DFT code", "energy_above_hull_meV_per_atom": 117, "magnetic_order": "ferromagnetic"}, "notes_on_the_results": {"notes": ["Within 1.5 eV of the Fermi level the density of states, per eV and atom and averaged over about 0.1 eV, is highest (1.07) at −1.15 eV. Within 1.5 eV of the Fermi level it is lowest (0.012) at −0.05 eV.", "The remaining notes are on the crystal's structure and ground state.", "The gap depends on the magnetic order: on the k-points of the final runs in r²SCAN+U, an order with opposed spins at +19.2 meV per Ni or Fe atom has a gap of about 0.6 eV, where the given order has none.", "The electrons with a U may settle in several states, and this is the lowest that a search found in this cell.", "The crystal comes out as a metal with its U, which suits insulators: a U favours moments, and an order of charges or orbitals that would open a gap can be missed."]}, "run_times": {"this_property": ["Our DFT code, r²SCAN+U single point with density of states (20 atoms, 245 k-points, 1,404-point k-mesh for the density of states, spin-polarised): 6.3 min on 16 vCPUs (AMD EPYC)."]}}